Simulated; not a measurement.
{"formula": "Ru2TiSn", "space_group": "Fm-3m", "property": "relaxed structure and ground state", "method": {"name": "SCAN", "program": "VASP 6.6.1", "in_general": "The crystal is relaxed with density functional theory in VASP, a plane-wave PAW code, using SCAN, a meta-GGA functional, with spin. DFT starts from a learned potential's guess (PET-MAD or PET-OMat) where that lies near the starting structure, and from the starting structure too where the guess goes far. A few collinear magnetic orders are tried wherever a moment survives, and the relaxation keeps the starting symmetry unless such an order lowers it. All this is at 0 K, for perfectly ordered crystals, without zero-point energy, spin–orbit coupling, a Hubbard U or long-range dispersion forces. VASP gives the energies, forces and stresses, and our own optimiser moves the atoms and the cell, with the stress corrected for the finite cutoff."}, "values": {"volume_Å3_per_atom": 15.13, "density_g_per_cm3": 10.12, "formation_energy_eV_per_atom": -0.694, "band_gap_eV": 0.23, "least_direct_gap_eV": 0.32, "magnetic_order": "none"}, "structure": {"cell": {"a": 6.232}, "sites": [["Ru", "8c", 0.25, 0.25, 0.25], ["Ti", "4a", 0, 0, 0], ["Sn", "4b", 0.5, 0.5, 0.5]], "relaxed_in": "SCAN", "starting_structure": "a calculated one from the Materials Cloud three-dimensional crystals database, as copied in the data set Massive Atomic Diversity", "before_relaxation": {"space_group": "Fm-3m", "cell": {"a": 6.216}, "sites": [["Ru", "8c", 0.25, 0.25, 0.25], ["Ti", "4a", 0, 0, 0], ["Sn", "4b", 0.5, 0.5, 0.5]]}}, "notes_on_the_results": {"notes": ["Relaxed Ru₂TiSn: space group Fm-3m, 4 atoms in the primitive cell, 15.13 Å³ per atom, 10.12 g/cm³", "Neighbours: Ru has 4 Ti at 2.70 Å, 4 Sn at 2.70 Å and 6 Ru at 3.12 Å. Ti has 8 Ru at 2.70 Å and 6 Sn at 3.12 Å. Sn has 8 Ru at 2.70 Å and 6 Ti at 3.12 Å.", "Formation energy: −0.694 eV per atom, from hcp Ru (space group P6_3/mmc), ω-Ti (space group P6/mmm, ferrimagnetic in SCAN, unlike the real metal; SCAN puts this form 27 meV per atom lower than hcp Ti) and grey Sn (space group Fd-3m).", "Magnetism: no moments survive from a start with parallel spins.", "Band gap (SCAN): 0.23 eV, indirect, from Γ to X. The least direct gap is 0.32 eV, at Γ."]}, "run_times": {"this_calculation": ["VASP, SCAN single point, 3 runs (4 atoms): from 38 s (4×4×4 k-mesh, spin-polarised, light settings) to 50 s (8×8×8 k-mesh) on 4 vCPUs (Intel Xeon), summing to 2.1 min.", "The learned potential PET-OMat, finite-difference Hessian to precondition DFT's relaxation (4 atoms): 8 s on 4 vCPUs (Intel Xeon).", "VASP, SCAN relaxation (4 atoms, 6×6×6 k-mesh, 3 steps): 91 s on 4 vCPUs (Intel Xeon).", "VASP, SCAN single point with band energies (4 atoms, 7×7×7 k-mesh, bands at 81 k-points): 2.5 min on 4 vCPUs (Intel Xeon).", "Together these used 25 vCPU-minutes."]}}